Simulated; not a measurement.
{"series": "H2O* + I* → HI* + OH* on Mo(321)", "what_changes": "the layer that covers the face", "about": "These values are gathered from the members' own records, and the series may have further members that aren't given here. A pair of members is compared in the methods that have both. The methods disagree on it if two put it in opposite orders, each by more than any stated margin, and it's otherwise too close to tell if one is within that margin. Signs are counted likewise. A percentage is null where the mean size is within the margin. Agreement between methods doesn't show that they're right.", "quantities": [{"quantity": "the top above the reactants, in eV", "methods_and_checks": ["Plane-wave PAW DFT. rev-vdW-DF2 made the structures and vibrations, from starts that learned potentials proposed, and r²SCAN+rVV10, optB88-vdW and RPBE are single points on those structures. optB88-vdW is close kin to rev-vdW-DF2, so their agreement shows little. RPBE has no dispersion, so it binds large fragments too weakly, to the slab and to each other. A star marks what is adsorbed. Energies are electronic, with no zero-point energy unless they say so. PET-MAD ran with D3 dispersion. A covered cell keeps its whole layer, and no barrier to getting through that is counted. Against 15 barriers of small molecules on Ru, Rh, Ir and NiAl, derived from measurements (three are those of functionals that match molecular beams, one of them RPBE), the mean absolute error was 0.41 eV (46% of the mean size) in rev-vdW-DF2, 0.50 (55%) in r²SCAN+rVV10, 0.35 (39%) in optB88-vdW and 0.16 (18%) in RPBE. On average rev-vdW-DF2 put the 7 from the gas 0.56 eV (77%) too low, the 5 splittings on the surface 0.29 eV (31%) too low and the 3 recombinations 0.28 eV (22%) too high. In rev-vdW-DF2, 29 differences between them of over 0.2 eV (0.87 on average) were 58% off, and 86% had the right sign. So rev-vdW-DF2 missed our pass mark (0.2 eV and 25%, with differences under 50% off and 85% right in sign). RPBE met it. Trends between faces are barely tested. No measured case had a halogen, a precursor or a large ligand, or was on Mo or a silicide. That check is of clean faces. Among spectators only two values were checked, water's binding among O on Ru and CO's barrier to burning among O on Rh (with 0.44 of a layer, against the measured 0.5), and the mean absolute error was 0.18 eV (20% of the mean size) in rev-vdW-DF2, 0.33 (37%) in r²SCAN+rVV10, 0.18 (21%) in optB88-vdW and 0.27 (30%) in RPBE. These are too few for a pass."], "members": [{"member": "none", "rev-vdW-DF2": 0.89, "r²SCAN+rVV10": 0.99, "optB88-vdW": 0.87, "RPBE": 1.11}, {"member": "I*, 7 in the cell, or 6.3 a nm²", "note": "Its own record lists doubts.", "rev-vdW-DF2": 1.45, "r²SCAN+rVV10": 1.59, "optB88-vdW": 1.49, "RPBE": 1.57}], "agreement": {"margin": 0.05, "all methods but RPBE": {"on_each_member's_sign": {"agree": 2, "disagree": 0}, "on_each_pair's_order": {"agree": 1, "disagree": 0}}, "all methods": {"on_each_member's_sign": {"agree": 2, "disagree": 0}, "on_each_pair's_order": {"agree": 1, "disagree": 0}}, "r²SCAN+rVV10 against rev-vdW-DF2": {"on_each_member's_sign": {"agree": 2, "disagree": 0}, "on_each_pair's_order": {"agree": 1, "disagree": 0}, "mean_difference": 0.12, "mean_absolute_difference_as_percent_of_the_mean_size": 10.3, "mean_absolute_difference_in_changes_between_members_as_percent_of_their_mean_size": 7.1}, "optB88-vdW against rev-vdW-DF2": {"on_each_member's_sign": {"agree": 2, "disagree": 0}, "on_each_pair's_order": {"agree": 1, "disagree": 0}, "mean_difference": 0.01, "mean_absolute_difference_as_percent_of_the_mean_size": 2.6, "mean_absolute_difference_in_changes_between_members_as_percent_of_their_mean_size": 10.7}, "RPBE against rev-vdW-DF2": {"on_each_member's_sign": {"agree": 2, "disagree": 0}, "on_each_pair's_order": {"agree": 1, "disagree": 0}, "mean_difference": 0.17, "mean_absolute_difference_as_percent_of_the_mean_size": 14.5, "mean_absolute_difference_in_changes_between_members_as_percent_of_their_mean_size": 17.9}}}]}